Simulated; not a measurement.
{"formula": "Ti3AuC", "space_group": "P2_1/m", "property": "orbital make-up of the electronic states", "method": {"name": "r²SCAN, with Löwdin's projections of the states", "program": "our DFT code", "known_error": "In our tests on 61 crystals, our DFT code and VASP agreed within 0.05 eV on a centre and 1 point on a share nine times in ten, but another choice of orbitals often changes a share by 10 to 60% of itself, and typically moves a centre by 0.1 eV, or by 0.3 for an early metal's d and 0.7 for a metal's p."}, "notes": ["Our DFT code projects the states on free atoms' orbitals, made orthogonal by Löwdin's method, and our own script averages over energy, so counts and shares are approximate.", "A shell's centre is the mean energy of the middle 80% of its filled states, over all its element's atoms, and its marks are the means around their 10% and 90% points. Its count includes its share of the bonds, so a formally empty shell has one too.", "Energies are from the Fermi level, and states are counted down to −12 eV, or −17 for Ti 3d and C 2p. A shell may have gaps between its marks, so its centre is a mean and needn't be a level. Weight in a distant band can pull a mark far out, and the centre too.", "Densities of states are of both spins, and are converged to about 5%, except beside narrow peaks and in dips. Those at the Fermi level are averaged over about 0.1 eV, so beside a steep edge they take in its tail.", "The rest of the states lies in shells that aren't named, such as most elements' outer s, or in no orbital, as between the atoms. Most metals' empty p shells aren't projected on, so their neighbours' counts and shares take in part of that weight.", "These states are calculated without spin–orbit coupling, which would split Au 5d."], "structure": {"cell": {"a": 6.039, "b": 3.101, "c": 8.396, "beta": 110.95}, "sites": [["Ti", "2e", 0.0522, 0.25, 0.3754], ["Ti", "2e", 0.3046, 0.25, 0.9074], ["Ti", "2e", 0.5593, 0.25, 0.3354], ["Au", "2e", 0.8126, 0.25, 0.8634], ["C", "2e", 0.1955, 0.25, 0.6404]], "relaxed_in": "r²SCAN", "starting_structure": "a calculated one from the Alexandria database"}, "values": {"filled_shells": {"Ti 3d": {"electrons_per_atom": 2.8, "centre_eV": -2.02, "lower_mark_eV": -5.8, "upper_mark_eV": -0.4}, "Au 5d": {"electrons_per_atom": 9.5, "centre_eV": -5.31, "lower_mark_eV": -6.3, "upper_mark_eV": -3.9}, "C 2p": {"electrons_per_atom": 3.4, "centre_eV": -3.68, "lower_mark_eV": -5.1, "upper_mark_eV": -2.6}}, "states_at_the_fermi_level_per_eV_per_atom": 0.6, "mean_states_per_eV_per_atom_in_ranges_from_the_fermi_level": {"−1.5 to 0 eV": 0.78, "−0.3 to 0 eV": 0.45, "0 to 0.3 eV": 0.75, "0 to 1.5 eV": 0.89}, "shares_at_the_fermi_level_percent": {"Ti 3d": 84, "Au 5d": 4, "C 2p": 2, "the rest": 11}, "states_at_the_fermi_level_per_eV_per_atom_of_its_element": {"Ti 3d": 0.83, "Au 5d": 0.11, "C 2p": 0.057}}, "ground_state": {"method": "r²SCAN", "program": "our DFT code", "energy_above_hull_meV_per_atom": 75, "magnetic_order": "none"}, "notes_on_the_results": {"notes": ["Within 1.5 eV of the Fermi level the density of states, per eV and atom and averaged over about 0.1 eV, is highest (1.22) at +1.10 eV. Within 1.5 eV of the Fermi level it is lowest (0.41) at −0.15 eV.", "The remaining notes are on the crystal's structure and ground state.", "The crystal lies 75 meV per atom above another structure of this formula, one from Alexandria in space group Pm-3m."]}, "run_times": {"this_property": ["Our DFT code, r²SCAN single point with density of states (10 atoms, 385 k-points, 2,268-point k-mesh for the density of states): 65 s on 16 vCPUs (Intel Xeon)."]}}